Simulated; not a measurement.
{"formula": "Ag2HgSiTe3Se", "space_group": "Cm", "property": "Pockels effect", "method": {"name": "r²SCAN perturbation theory for χ⁽²⁾, the Raman tensors and the Born charges, and r²SCAN+rVV10 finite displacements for the vibrations at Γ, in a clamped cell at 0 K and at low optical frequency", "program": "The DFT code, with our own scripts for combining those by Veithen, Gonze and Ghosez's formula", "known_error": "The error of these figures isn't known, since our tests against measurement counted no such run."}, "notes": ["The values leave out spin–orbit coupling.", "The remaining notes are on the crystal's structure and ground state.", "r²SCAN+rVV10 puts Cu's and Ag's filled d levels too high, so such a compound's gap is typically 0.6 to 1.1 eV too narrow, and can close."], "caution": "Some of these results are doubtful; see the notes after them.", "structure": {"cell": {"a": 8.889, "b": 8.701, "c": 7.447, "beta": 125.55}, "sites": [["Ag", "4b", 0, 0.2259, 0], ["Hg", "2a", 0.4059, 0, 0.4877], ["Si", "2a", 0.9628, 0, 0.532], ["Te", "2a", 0.3158, 0, 0.7897], ["Te", "4b", 0.3719, 0.2748, 0.27], ["Se", "2a", 0.8376, 0, 0.7218]], "relaxed_in": "r²SCAN+rVV10", "starting_structure": "a calculated one from the Open Quantum Materials Database"}, "values": {"largest_r_pm_per_V": null, "largest_n3r_pm_per_V": null, "largest_n3r_over_the_permittivity_along_the_field_pm_per_V": null}, "ground_state": {"method": "r²SCAN+rVV10", "program": "dft", "energy_above_hull_meV_per_atom": 45, "magnetic_order": "none"}, "notes_on_the_results": {"notes": ["This run failed a check, so its figures are only in these notes, as calculated, and aren't given as values. In r²SCAN+rVV10 the least direct gap is only 0.51 eV, under our limit of 0.7 eV, below which a response of third order depends strongly on the gap, and may not be converged.", "The electrons' response keeps r²SCAN's own gap, which is about 0.5 eV on its k-mesh, though a mesh can miss the band edges. The cell is clamped, as above its acoustic resonances, so the part that a piezoelectric strain adds is left out.", "r in pm/V, with its electrons' and its ions' parts in brackets, and x along a, y along b and z normal to both: r₁₁ = −12.4 (−5.53, −6.90), r₅₁ = −9.28 (−4.50, −4.78), r₃₁ = −8.06 (−5.16, −2.90), r₁₃ = −7.93 (−4.77, −3.16), r₄₂ = +6.37 (+7.23, −0.86), r₅₃ = −6.02 (−5.24, −0.78), and the other independent entries are smaller.", "The largest coefficient for any polarisation of the light and direction of the field is 22.7 pm/V, for light polarised at θ = 54° from z and φ = 0° from x, and a field at θ = 60° from z and φ = 0° from x. The clamped permittivity along that field is 12.3.", "Of that coefficient, taken as positive, the electrons give +12.4 pm/V and the ions +10.3. The ions' largest parts come from the vibrations at 29 cm⁻¹ (+6.41 pm/V, with its kinetic energy 60% on Hg, 21% on Ag and 18% on Te), 87 cm⁻¹ (+2.06 pm/V, with 33% on Se, 24% on Ag, 20% on Te and 18% on Hg) and 43 cm⁻¹ (+1.43 pm/V, with 51% on Hg, 23% on Te and 17% on Ag).", "The electrons' refractive index n at low frequency is 2.975 for light polarised at θ = 60° from z and φ = 0° from x; 3.168 at θ = 30° from z and φ = 180° from x; 3.521 along b (x lies along a, and z is normal to a and b). A field E changes the refractive index n by −n³rE/2.", "The product n³r reaches 599 pm/V, for about the same light and field as r.", "The ratio of n³r to the clamped permittivity along the field reaches 49.4 pm/V, for light polarised at θ = 54° from z and φ = 0° from x, and a field at θ = 51° from z and φ = 0° from x. There n is 2.977, the clamped permittivity is 11.9, and r is 22.4 pm/V, of which the electrons give +12.6 pm/V and the ions +9.75. The ions' largest parts come from the vibrations at 29 cm⁻¹ (+6.20 pm/V, with its kinetic energy 60% on Hg, 21% on Ag and 18% on Te) and 87 cm⁻¹ (+1.79 pm/V, with 33% on Se, 24% on Ag, 20% on Te and 18% on Hg).", "The remaining notes are on the crystal's structure and ground state.", "The crystal's relaxation moved far from the starting structure."]}, "run_times": {"this_property": ["r²SCAN DFPT Raman tensors and χ⁽²⁾ with their ground state (8 atoms, 48 k-points, 294-point k-mesh for the density and further k-points of its own for the field's response): 30 min on 16 vCPUs (Intel Xeon).", "r²SCAN+rVV10 finite-difference Γ-point phonons with their ground state (8 atoms, 180 k-points): 13 s on one H100 GPU.", "r²SCAN DFPT permittivity and Born charges with their ground state (8 atoms, 180 k-points, further k-points of its own for the field's response): 7.1 min on 4 vCPUs (Intel Xeon 6975P-C).", "Together these used 8.4 vCPU-hours and 13 s of an H100."]}}